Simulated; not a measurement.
{"formula": "CdSnSbP", "space_group": "Cc", "property": "point defect", "of": {"defect": "P vacancy"}, "method": {"name": "DD-RSH-CAM supercell at one k-point, with the atoms held where r²SCAN+rVV10 left them after a search in PBEsol, and corrected for its size", "program": "VASP 6.6.1, with our DFT code for the band gap and the permittivities, and pydefect 0.10.1 for the correction", "known_error": "Seven anion vacancies' levels were 0.2 eV from measured ones on average."}, "notes": ["Those differ slightly, which adds to the error of any difference between the runs, and can by itself fail a check.", "Charges from +3 to −1 were calculated, in a supercell of 48 atoms whose images lie 11.5 Å apart. There, at one mean-value k-point, away from Γ, VASP relaxed twelve defect structures with PBEsol, and then, with r²SCAN+rVV10, the best at each charge that the defect held. A relaxation stops, often at its first step in the second functional, once it is predicted to gain under 4 meV more in the first or 8 meV in the second, and that gain is counted. One that runs out of steps may have up to 50 meV left. The size correction (after Kumagai and Oba) uses a static permittivity of 13.7 to 14.7 by axis, from our DFT code's perturbation theory with r²SCAN. That functional gives this crystal a direct gap of only 0.31 eV, so the permittivity is a rough one, from a coarse k-mesh that avoids the points of high symmetry."], "caution": "Some of these results are doubtful; see the notes after them.", "values": {"host_band_gap_eV": 0.58}, "structure": {"cell": {"a": 8.801, "b": 8.81, "c": 7.432, "beta": 125.24}, "sites": [["Cd", "4a", 0, 0.1485, 0], ["Sn", "4a", 0.0355, 0.3877, 0.5012], ["Sb", "4a", 0.1457, 0.121, 0.7504], ["P", "4a", 0.1446, 0.3806, 0.251]], "relaxed_in": "r²SCAN+rVV10", "starting_structure": "a calculated one from the Open Quantum Materials Database"}, "ground_state": {"method": "r²SCAN+rVV10", "program": "our DFT code", "energy_above_hull_meV_per_atom": 20, "magnetic_order": "none"}, "notes_on_the_results": {"notes": ["VASP then ran DD-RSH-CAM on three of the defect's structures and on the perfect cell, with the atoms held. Those are the states that were stable in r²SCAN or might become so, and the hybrid hasn't tested any other charge. The valence-band top is the perfect cell's highest level, moved by r²SCAN's step from its k-point to the true top, and the gap of 0.6 eV is DD-RSH-CAM's by our DFT code. These values leave out spin–orbit coupling, which narrows the ground state's gap by 0.07 eV. DD-RSH-CAM's share of exact exchange falls from 100% at short range to 7% at long range, which is the inverse of the crystal's electronic permittivity, and is half way between at 0.4 Å.", "A carrier is widely spread in the hybrid. In so small a cell its exchange with itself and the size correction then make its level too deep, so that isn't settled. In our tests such acceptors came out 0.15 to 0.35 eV deeper than measured.", "As the Fermi level rises through the gap, the defect's charge seems to go from +1 to 0, then −1. (+1/0) isn't settled, and came out 0.11 eV above the valence-band top and 0.47 eV below the conduction-band bottom. (0/−1) isn't settled, and came out 0.33 eV above the valence-band top and 0.25 eV below the conduction-band bottom.", "Counting from the valence-band top, the study from r²SCAN+rVV10's energies, in HSE06's gap of 0.6 eV, has (0/−1) at 0.07 eV. That puts (0/−1) 0.52 eV below HSE06's conduction-band bottom.", "At a charge of +1, its 2 nearest Sn (at first 2.54 Å away) move about 0.4 Å inwards, and its 2 nearest Cd (at first 2.56 Å away) move about 0.45 Å outwards. At a charge of 0, with one unpaired electron and 55% of the atoms' spin on two Sn, one Sb and one P, its 2 nearest Sn (at first 2.54 Å away) move about 0.45 Å inwards, and its 2 nearest Cd (at first 2.56 Å away) move by 0.3 to 0.5 Å outwards. At a charge of −1, its 2 nearest Sn (at first 2.54 Å away) move about 0.45 Å inwards, and its 2 nearest Cd (at first 2.56 Å away) move by up to 0.5 Å outwards and 0.2 Å inwards.", "At a charge of +1 and 0 a carrier has a wide orbital, which in so small a cell gains up to 0.12 eV too much by exchange with itself, so it may be bound that much less.", "The remaining notes are on the crystal's structure and ground state.", "In r²SCAN+rVV10, a gap as narrow as this crystal's is often half the real one, or less."]}, "run_times": {"this_property": ["Our DFT code, r²SCAN DFPT permittivity and Born charges with their ground state (8 atoms, 180 k-points, further k-points of its own for the field's response): 3.2 min on 16 vCPUs (AMD EPYC).", "Our DFT code, RPA@r²SCAN dielectric matrix at one q-point with its ground state (8 atoms, 2 k-points, 982 empty bands, 150 eV screening cutoff): 18 s on 16 vCPUs (AMD EPYC).", "Our DFT code, DD-RSH-CAM single point (8 atoms, 75 k-points): 2.1 min on 16 vCPUs (AMD EPYC).", "Our DFT code, DD-RSH-CAM's screened stand-in single point with band energies, 2 runs (8 atoms, 75 k-points): 3.0 min (bands at 4 k-points) and 3.9 min (bands at 5 k-points) on 16 vCPUs (AMD EPYC).", "Our DFT code, r²SCAN single point, 2 runs (8 atoms): 9 s (36 k-points) and 16 s (180 k-points) on 4 vCPUs (Intel Xeon 6975P-C).", "Our DFT code, r²SCAN single point with band energies, 5 runs (8 atoms): from 8 s (100 k-points, bands at 1 k-point) to 52 s (100 k-points, bands at 177 k-points) on 4 vCPUs, summing to 1.8 min.", "Our DFT code, HSE06 single point with band energies (8 atoms, 75 k-points, bands at 4 k-points): 2.3 min on 16 vCPUs (AMD EPYC).", "Our DFT code, r²SCAN DFPT permittivity and Born charges with their ground state (8 atoms, 32 k-points): 2.9 min on 4 vCPUs (AMD EPYC 9R45).", "Our DFT code, r²SCAN DFPT Γ-point phonons with their ground state (8 atoms, 32 k-points): 21 min on 4 vCPUs (AMD EPYC 9R45).", "pydefect, finite-size charge corrections, 13 runs: 2 to 3 s each on 4 vCPUs, summing to 30 s.", "Its runs, timed or not, include those on the perfect crystal, and the semilocal search for the defect's structures."]}}